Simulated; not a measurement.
{"formula": "CsUOBr4", "space_group": "C2/m", "property": "effective masses", "method": {"name": "r²SCAN+rVV10 without spin–orbit coupling or phonons, as the bare bands' conductivity masses, averaged over each edge's carriers at 300 K", "program": "The DFT code and BoltzTraP2 26.3.1"}, "notes": ["A carrier's mass is the harmonic mean over directions.", "The distance to the next band is the least at one k-point, among the states within 0.1 eV of the edge.", "The masses are averaged over magnetic domains.", "The moments are held in their order, which a real crystal may have lost at 300 K. Another order, even of nearly the same energy, can halve or double a heavy mass.", "Values are capped at 50 mₑ. A heavier mass is only rough, and the interpolation's noise can make it far too light.", "In reality an actinide's 5f bands are much changed by spin–orbit coupling and by correlation, which are left out, so the figures for any edge that is made of them are only a rough guide.", "The remaining notes are on the crystal's structure and ground state.", "A partly filled 5f shell has several states in r²SCAN, and a calculation can end in one that is up to 0.1 eV per atom above the lowest, with another gap and another ranking of the magnetic orders.", "The ground state's moments on uranium are the spins alone, without the orbital moments that spin–orbit coupling brings. The real moments on uranium, and their order, may be quite different, or they may vanish.", "r²SCAN puts the filled 5f levels of uranium too high and the empty ones too low, so the real gap may be much wider than r²SCAN's, as it was by 1.5 to 2 eV in our tests of three dioxides.", "With spin–orbit coupling a gap in r²SCAN+rVV10 is usually too narrow, so it needn't be nearer the real one than the gap without.", "r²SCAN+rVV10 can choose the wrong magnetic order, or give one to a crystal that really has none."], "caution": "Some of these results are doubtful; see the notes after them.", "structure": {"cell": {"a": 13.306, "b": 4.13, "c": 8.635, "beta": 109.97}, "sites": [["Cs", "2a", 0, 0, 0], ["U", "2d", 0, 0.5, 0.5], ["O", "2c", 0, 0, 0.5], ["Br", "4i", 0.3535, 0, 0.6558], ["Br", "4i", 0.3438, 0, 0.1938]], "relaxed_in": "r²SCAN+rVV10", "starting_structure": "a guess, made by putting other elements into another crystal's structure, and relaxing or resizing it with learned potentials"}, "values": {"electron_mass_mₑ": 15, "electron_masses_by_direction_mₑ": {"at 25° from [101]": 11, "along b": 14, "along [10−1]": 31}, "electron_density_of_states_mass_mₑ": 12, "effective_density_of_conduction_states_at_300_K_per_cm3": 1.1e+21, "distance_to_the_next_conduction_band_of_its_spin_eV": 0.02, "hole_mass_mₑ": "over 50", "hole_masses_by_direction_mₑ": {"at 5° from a": "over 50", "at 5° from the normal to the ab plane": "over 50", "along b": "over 50"}, "hole_density_of_states_mass_mₑ": 30, "effective_density_of_valence_states_at_300_K_per_cm3": 4.1e+21, "distance_to_the_next_valence_band_of_its_spin_eV": 0.59}, "ground_state": {"method": "r²SCAN+rVV10", "program": "dft", "energy_above_hull_meV_per_atom": 0, "magnetic_order": "antiferromagnetic"}, "notes_on_the_results": {"notes": ["Holes: 3600 mₑ at 5° from a, 13000 at 5° from the normal to the ab plane and 19000 along b, with a harmonic mean of 7500. Their density-of-states mass, with all bands and valleys, is 29.7 mₑ. At the edge's own wavevector, the next band of its spin lies 0.59 eV lower. Among the states within 0.1 eV of the edge, that vertical distance is no smaller.", "HSE06 puts a band edge in another valley, so the masses may differ from these.", "The gap of these bands, 1.52 eV, is well under HSE06's, 3.12, so their edges may be other states than the real ones, or have other shapes.", "The magnetic cell is twice as large as the crystal's primitive cell. That folds the bands, so the next band can be the same one, brought from another wavevector.", "The remaining notes are on the crystal's structure and ground state.", "The crystal's strongest bonds, judged by their lengths, formed layers before its relaxation, and now form a three-dimensional network."], "on_the_method": {"known_error": "We have no test on magnets or on bands as narrow as its electrons' and holes', whose masses depend strongly on the functional, and whose real carriers often hop as small polarons."}}, "run_times": {"this_property": ["r²SCAN+rVV10 single point with band energies, 4 runs (14 atoms, 96 k-points, spin-polarised): from 35 s (bands at 61 k-points) to 2.4 min (bands at 320 k-points) on 16 vCPUs, summing to 4.8 min.", "BoltzTraP2, band interpolation and Boltzmann transport (14 atoms, 16 bands, 275 irreducible k-points): 5 s on 4 vCPUs (Intel Xeon).", "Together these used 77 vCPU-minutes."]}}